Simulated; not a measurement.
{"formula": "Ta3Ga2", "space_group": "P4/mbm", "property": "surface energy and work function", "of": {"face": "(1 1 0)", "termination": "half a plane of Ta2Ga2, with Ga at 1.22 Å beneath it as cut"}, "method": {"name": "r²SCAN on a slab", "program": "dft", "known_error": "In our r²SCAN tests, work functions were 0.2 eV too low on average and up to 0.7 (37 faces of 16 crystals), and five elements' mean surface energies within 21% of measurement; compounds' are untested."}, "notes": ["The surface stress is rough: in our test on one face of a metal, it went from 0.8 to 1.9 N/m with the mesh and the thickness.", "The cut leaves half of one plane on each side, and a face that ends in a whole plane can have very different values.", "The cut breaks 29.5 Ta–Ga (2.71 to 2.73 Å), 26.6 Ta–Ta (3.07 to 3.58 Å) and 5.9 Ga–Ga (2.44 Å) bonds per nm², for the two new faces together.", "The slab is bare and stoichiometric. A learned potential (PET-OMat) chose its cut and starting positions, from which r²SCAN relaxed it. A reconstruction may have been missed, and no other thickness was tried.", "The values leave out spin–orbit coupling."], "structure": {"cell": {"a": 6.854, "c": 3.495}, "sites": [["Ta", "2a", 0, 0, 0], ["Ta", "4h", 0.1753, 0.6753, 0.5], ["Ga", "4g", 0.3744, 0.8744, 0]], "relaxed_in": "r²SCAN", "starting_structure": "a calculated one from the Materials Project", "slab": {"atoms": 30, "thickness_A": 14.5, "surface_cell": {"a": 3.5, "b": 9.69, "gamma": 90.0}}}, "values": {"surface_energy_J_per_m2": 2.83, "work_function_eV": 4.46, "tensile_surface_stress_averaged_over_directions_N_per_m": 3.0, "outer_atoms_move_out_from_slab_middle_A": {"Ga": -0.04, "Ta": -0.37}}, "ground_state": {"method": "r²SCAN", "program": "dft", "energy_above_hull_meV_per_atom": 0, "magnetic_order": "none"}, "notes_on_the_results": {"notes": ["Another cut of this face gives 2.77 J/m², as the mean of its two sides."]}, "run_times": {"this_property": ["The learned potential PET-OMat, first guess at the structure, which DFT may not use (10 atoms): 9 s on 4 vCPUs (AMD EPYC).", "The learned potential PET-OMat, screening and relaxations of candidate slabs, 3 runs (at most 112 atoms): from 39 s (1 face) to 3.1 min (11 faces) on 16 vCPUs (AMD EPYC), summing to 4.6 min.", "r²SCAN relaxation in a fixed cell (50 atoms, 20 k-points, cell with vacuum, 6 steps): 7 s on one H100 GPU.", "r²SCAN relaxation in a fixed cell, 5 runs (cell with vacuum): from 43 s (20 atoms, 66 k-points, 6 steps) to 4.7 min (100 atoms, 12 k-points, 6 steps) on 16 vCPUs (AMD EPYC), summing to 7.7 min.", "r²SCAN single point, 9 runs: from 17 s (10 atoms, 1,280 k-points) to 2.4 min (50 atoms, 48 k-points, cell with vacuum) on 16 vCPUs (AMD EPYC), summing to 7.7 min.", "r²SCAN single point (10 atoms, 1,392 k-points): 1.8 min on 4 vCPUs (Intel Xeon 6975P-C).", "r²SCAN single point (100 atoms, 24 k-points, cell with vacuum): 8 s on one H100 GPU.", "Together these used 5.5 vCPU-hours and 15 s of an H100.", "These runs were for 6 cuts of its faces together."]}}